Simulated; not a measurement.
{"series": "Films of Ti2AlC (211 MAX phase) with diffuse faces", "what_changes": "the face and the current's direction", "about": "These values are gathered from the members' own records, and the series may have further members that aren't given here. A pair of members is compared in the methods that have both. The methods disagree on it if two put it in opposite orders, each by more than any stated margin, and it's otherwise too close to tell if one is within that margin. Signs are counted likewise. A percentage is null where the mean size is within the margin. Agreement between methods doesn't show that they're right.", "quantities": [{"quantity": "the resistivity at 10 nm and 295 K, in µΩ cm", "methods_and_checks": ["Plane-wave PAW DFT, on perfect crystals, each at its functional's own 0 K lattice. Each film or square line is a flawless single crystal at 295 K, with the bulk's bands, and with walls that are assumed to scatter every electron diffusely. Grain boundaries, liners, surface states and confinement are left out, so the narrowest widths only show that model's limit. It's solved in the relaxation-time approximation, in which each state takes the transport time of the nearest patch of the Fermi surface in the bulk's full Boltzmann solution for scattering by phonons. A mean is over 192 evenly spread orientations, as for long grains in series. This model passed its lab check on elemental metals' films. With diffuse faces the main method differed from 16 measured rises in resistivity of thin single-crystal films, of 6 elemental metals and nearly all from one laboratory, by 39% on average (12 too low), where our limit for passing is 50%, and gave about half of the one magnet's. It differed from 12 less certain values by a factor of 1.5 on average. An earlier study of this model missed a stricter limit on more films. Lines are unchecked. No compound has a firm check. The indices count a conventional cell whose a, b and c are 3.05, 3.05 and 13.72 Å."], "members": [{"member": "(0001), with the current along [11-20]", "r²SCAN": 10.0, "PBEsol": 10.2, "RPBE": 11.0}, {"member": "(0001), with the current at right angles to [11-20]", "r²SCAN": 10.0, "PBEsol": 10.2, "RPBE": 11.0}, {"member": "(10-10), with the current along [-12-10]", "r²SCAN": 15.9, "PBEsol": 16.2, "RPBE": 17.2}, {"member": "(10-10), with the current at right angles to [-12-10]", "r²SCAN": 48.0, "PBEsol": 51.8, "RPBE": 55.2}, {"member": "(11-20), with the current along [1-100]", "r²SCAN": 13.3, "PBEsol": 13.1, "RPBE": 14.2}, {"member": "(11-20), with the current at right angles to [1-100]", "r²SCAN": 48.4, "PBEsol": 51.7, "RPBE": 55.2}, {"member": "(10-11), with the current along [-12-10]", "r²SCAN": 15.8, "PBEsol": 16.0, "RPBE": 17.1}, {"member": "(10-11), with the current at right angles to [-12-10]", "r²SCAN": 52.1, "PBEsol": 55.6, "RPBE": 59.2}], "agreement": {"margin": 0.3, "all methods": {"on_each_member's_sign": {"agree": 8, "disagree": 0}, "on_each_pair's_order": {"agree": 25, "disagree": 0, "too_close_to_tell": 3}}, "PBEsol against r²SCAN": {"on_each_member's_sign": {"agree": 8, "disagree": 0}, "on_each_pair's_order": {"agree": 25, "disagree": 0, "too_close_to_tell": 3}, "mean_difference": 1.41, "mean_absolute_difference_as_percent_of_the_mean_size": 5.5, "mean_absolute_difference_in_changes_between_members_as_percent_of_their_mean_size": 9.1}, "RPBE against r²SCAN": {"on_each_member's_sign": {"agree": 8, "disagree": 0}, "on_each_pair's_order": {"agree": 25, "disagree": 0, "too_close_to_tell": 3}, "mean_difference": 3.33, "mean_absolute_difference_as_percent_of_the_mean_size": 12.5, "mean_absolute_difference_in_changes_between_members_as_percent_of_their_mean_size": 15.6}}}]}